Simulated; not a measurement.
{"formula": "Ba3Ga4Al4", "space_group": "Immm", "property": "electric field gradients and quadrupole couplings", "method": {"name": "r²SCAN", "program": "dft", "known_error": "In our tests on 74 crystals, 83 quadrupole couplings of various elements lay typically 10% from the measured ones, and within 25% four times in five, though small ones can be far off."}, "notes": ["The gradients are for atoms at rest. Vzz is the tensor's principal value of largest size. A coupling is the size of eQVzz/h, for the isotope's tabulated quadrupole moment Q (Stone, IAEA, INDC(NDS)-0833, 2021). A site's number counts its element's sites in the structure's order."], "caution": "Some of these results are doubtful; see the notes after them.", "structure": {"cell": {"a": 4.484, "b": 4.85, "c": 26.615}, "sites": [["Ba", "2a", 0, 0, 0], ["Ba", "4j", 0.5, 0, 0.15], ["Ga", "4i", 0, 0, 0.4506], ["Ga", "4j", 0.5, 0, 0.3038], ["Al", "4i", 0, 0, 0.2501], ["Al", "4j", 0.5, 0, 0.4037]], "relaxed_in": "r²SCAN", "starting_structure": "a calculated one from the Alexandria database"}, "values": {"sites": {"Ba1": {"Vzz_1e21_V_per_m2": 4.25, "asymmetry": 0.17, "isotope": "137Ba", "quadrupole_coupling_size_MHz": 24.3, "highest_NQR_line_MHz": 12.2}, "Ba2": {"Vzz_1e21_V_per_m2": -2.16, "asymmetry": 0.01, "isotope": "137Ba", "quadrupole_coupling_size_MHz": 12.3, "highest_NQR_line_MHz": 6.15}, "Ga1": {"Vzz_1e21_V_per_m2": 3.81, "asymmetry": 0.96, "isotope": "69Ga", "quadrupole_coupling_size_MHz": 15.8, "highest_NQR_line_MHz": 9.01}, "Ga2": {"Vzz_1e21_V_per_m2": 2.46, "asymmetry": 0.38, "isotope": "69Ga", "quadrupole_coupling_size_MHz": 10.2, "highest_NQR_line_MHz": 5.22}, "Al1": {"Vzz_1e21_V_per_m2": 1.85, "asymmetry": 0.91, "Vzz_axis": "along b", "isotope": "27Al", "quadrupole_coupling_size_MHz": 6.54, "highest_NQR_line_MHz": 1.76}, "Al2": {"Vzz_1e21_V_per_m2": 1.44, "asymmetry": 0.9, "Vzz_axis": "along b", "isotope": "27Al", "quadrupole_coupling_size_MHz": 5.12, "highest_NQR_line_MHz": 1.38}}}, "ground_state": {"method": "r²SCAN", "program": "dft", "energy_above_hull_meV_per_atom": 38, "magnetic_order": "none"}, "notes_on_the_results": {"notes": ["By Löwdin's projections, Al1's p orbital along the axis of Vzz holds 0.56 electrons, and the two across it 0.67 each on average; Al2's p orbital along the axis of Vzz holds 0.70 electrons, and the two across it 0.70 each on average. These counts move charge from anions to cations, so they compare only between sites with like neighbours, and to about 0.03 electron. In our tests an imbalance of under 0.2 electron followed the gradient poorly.", "At Ba1, Ba2, Ga1 and Ga2, a coarser mesh of k-points may change the gradient by up to a quarter, or by 0.04 × 10²¹ V/m² where it is small.", "Where the asymmetry is near 1, Vzz's sign and axis say little.", "The remaining notes are on the crystal's structure and ground state.", "No moments are counted, by the atomic spheres and the net moment, but the run that gives the ground state's energy is spin-polarised, which the real crystal may not be. Its spin density's absolute value adds up to 0.07 μB per atom. Other results here may be for a state without spin."]}, "run_times": {"this_property": ["r²SCAN single point with electric field gradients, 2 runs (11 atoms): 9 s (400 k-points) and 13 s (675 k-points) on 16 vCPUs (AMD EPYC).", "r²SCAN single point (11 atoms, 400 k-points, spin-polarised): 51 s on 16 vCPUs (AMD EPYC).", "Together these used 19 vCPU-minutes."]}}